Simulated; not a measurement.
{"formula": "ZrCu5Zn7", "space_group": "Imm2", "property": "relaxed structure and formation energy", "method": {"name": "r²SCAN", "program": "dft", "known_error": "On alloys and other crystals with few anions or none in our tests, it missed measured formation enthalpies by 0.05 eV per atom and volumes by 1.5% on average. Its competing phases and elements may have used any of our builds. Put on one zero, their energies agreed within 0.13 meV per atom in nine of ten, but about one magnetic run in fifty ended in another state."}, "notes": ["A learned potential took the relaxation's first steps, and DFT finished it. No distortion of lower symmetry was looked for, except any that an order of spins or orbitals brings, so the crystal may be unstable against one.", "The hull is built from a list of measured and predicted phases of these elements, in the same method. Most of those were relaxed by a learned potential and then loosely by DFT, which in a few left the potential's cell as it was.", "In our tests the cohesive energies of 22 transition metals missed by 0.4 eV per atom on average, and a compound carries its elements' errors in proportion.", "The states at the Fermi level are averaged over about 0.1 eV.", "A label such as Cu1 counts that element's sites, in the structure's order.", "The formation energy is relative to ω-Zr (lower in r²SCAN than its usual form), fcc Cu and hcp Zn.", "Our list of phases has no other structure of this formula, so none was compared."], "structure": {"cell": {"a": 4.849, "b": 8.554, "c": 8.501}, "sites": [["Zr", "2a", 0, 0, 0], ["Cu", "2b", 0, 0.5, 0.2882], ["Cu", "8e", 0.2491, 0.2497, 0.7567], ["Zn", "2a", 0, 0, 0.349], ["Zn", "2a", 0, 0, 0.6593], ["Zn", "2b", 0, 0.5, 0.7212], ["Zn", "4d", 0, 0.2925, 0.504], ["Zn", "4d", 0, 0.3474, 0.01]], "relaxed_in": "r²SCAN", "before_relaxation": {"source": "a calculated one from the Alexandria database", "space_group": "Imm2", "cell": {"a": 4.937, "b": 8.682, "c": 8.599}, "sites": [["Zr", "2a", 0, 0, 0], ["Cu", "2b", 0, 0.5, 0.2879], ["Cu", "8e", 0.2489, 0.2496, 0.7569], ["Zn", "2a", 0, 0, 0.3478], ["Zn", "2a", 0, 0, 0.6608], ["Zn", "2b", 0, 0.5, 0.721], ["Zn", "4d", 0, 0.2955, 0.504], ["Zn", "4d", 0, 0.3457, 0.0103]]}}, "values": {"formation_energy_eV_per_atom": -0.172, "energy_above_hull_meV_per_atom": 9, "cohesive_energy_eV_per_atom": 2.9, "band_gap_eV": 0.0, "states_at_fermi_level_per_eV_per_atom": 0.46, "unenhanced_sommerfeld_coefficient_mJ_per_K2_per_mol_of_atoms": 1.09, "density_g_per_cm3": 8.16, "volume_Å3_per_atom": 13.56, "magnetic_order": "none", "dimensions_of_bonding": 3, "is_polar": true, "nearest_neighbours_Å": {"Cu–Cu": 2.42, "Cu–Zn": 2.46, "Zr–Zn": 2.9}, "neighbours": {"Zr": "10 Zn at 2.90 to 3.07 Å and 10 Cu (2 at 3.02, 4 at 3.21 and 4 at 3.29 Å)", "Cu1": "4 Cu at 2.47 Å, 6 Zn (2 at 2.55, 2 at 2.66 and 2 at 2.70 Å) and 2 Zr at 3.02 Å [distorted icosahedron]", "Cu2": "3 Cu (1 at 2.42, 1 at 2.43 and 1 at 2.47 Å), 7 Zn at 2.46 to 2.61 Å and 2 Zr at 3.21 and 3.29 Å [icosahedron]", "Zn1": "4 Cu at 2.58 Å, 9 Zn at 2.64 to 3.07 Å and 1 Zr at 2.97 Å", "Zn2": "6 Cu (4 at 2.59 and 2 at 2.66 Å), 7 Zn (1 at 2.64, 2 at 2.83 and 4 at 3.03 Å) and 1 Zr at 2.90 Å", "Zn3": "4 Cu at 2.48 Å, 6 Zn (2 at 2.56, 2 at 2.66 and 2 at 2.78 Å) and 2 Zr at 3.07 Å [distorted icosahedron]", "Zn4": "5 Cu (2 at 2.46, 2 at 2.49 and 1 at 2.55 Å), 5 Zn (1 at 2.56, 2 at 2.70 and 2 at 2.83 Å) and 2 Zr at 3.00 Å [distorted icosahedron]", "Zn5": "5 Cu (2 at 2.56, 2 at 2.61 and 1 at 2.70 Å), 8 Zn at 2.61 to 3.07 Å and 1 Zr at 2.97 Å"}, "lowest_mixture_of_other_formulas": [{"formula": "ZrCu4Zn8", "space_group": "I4/mmm", "share_of_atoms": 0.696, "formation_energy_eV_per_atom": -0.193, "structure_is_from": "Alexandria"}, {"formula": "Cu3Zn", "space_group": "Pm-3m", "share_of_atoms": 0.191, "formation_energy_eV_per_atom": -0.076, "structure_is_by_analogy": true}, {"formula": "Zr6Cu7Zn16", "space_group": "Fm-3m", "share_of_atoms": 0.113, "formation_energy_eV_per_atom": -0.281, "structure_is_from": "the Materials Project"}], "energy_above_that_mixture_meV_per_atom": 9}, "notes_on_the_results": {"notes": ["The relaxed crystal is itself among the listed phases, one from Alexandria.", "No lower state came from starting with parallel or opposed spins."]}, "run_times": {"relaxation_and_ground_state": ["The learned potential PET-MAD, first guess at the structure, which DFT may not use (13 atoms): 11 s on 4 vCPUs (AMD EPYC).", "r²SCAN single point, 6 runs (13 atoms): from 24 s (192 k-points, light settings) to 77 s (160 k-points, spin-polarised, light settings) on 4 vCPUs (Intel Xeon), summing to 4.4 min.", "r²SCAN single point, 4 runs: from 27 s (13 atoms, 500 k-points) to 73 s (26 atoms, 80 k-points, spin-polarised, light settings) on 16 vCPUs (Intel Xeon), summing to 3.5 min.", "r²SCAN relaxation (13 atoms, 256 k-points, 5 steps): 25 s on 16 vCPUs (Intel Xeon).", "r²SCAN single point with band energies (13 atoms, 256 k-points, bands at 228 k-points): 36 s on 16 vCPUs (Intel Xeon).", "Together these used 90 vCPU-minutes."]}}